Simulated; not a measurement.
{"compound": "Bi(C10H21O)3", "formula": "C30H63BiO3", "g_per_mol": 680.8, "ligands_with_charges_guessed_from_their_bond_lengths": {"C10H21O": "CC(C)C([O-])(C(C)C)C(C)C, bound by 1 O"}, "crystal": "The start is a measured structure (at 173 K, Hatanpää et al., 2010, doi:10.1039/b918175j; COD 7024519). As it's used here, it's in P2_1/c and is made of molecules, with 4 C30H63BiO3 in a primitive cell.", "method": "Plane-wave PAW DFT in VASP 6.6.1, at 520 eV, without spin–orbit coupling. rev-vdW-DF2 relaxed the crystal, with its cell and in its starting symmetry unless a mode at Γ proved clearly unstable, and the free molecule. r²SCAN-D4, r²SCAN+rVV10 and, in all but the dearest crystals, PBE0-D4 are single points on those structures. The compound is taken to stay this crystal and to evaporate whole: melting, other crystal forms, the loss of a ligand and decomposition weren't calculated, so a value doesn't show that it can be sublimed. Each molecule is in a cube that keeps it over 9 Å from its images, with a dipole correction. The crystal's k-mesh is 2×2×1 for its energies, in a primitive cell of 7.5×11.2×37.1 Å, and repeats over at least 10.5 Å for its relaxation. PBE0's exact exchange is cut off at 7 Å in both phases. No larger or smaller molecule was tried in the vapour. Its vibrations weren't calculated, so it has no vapour pressure, and the crystal's stability is untested.", "known_errors": ["In a check against measurements, rev-vdW-DF2 met our marks for enthalpies and temperatures, but missed our mark for changes between like compounds. They're mostly halides, carbonyls, cyclopentadienyls and β-diketonates, with no amide or alkoxide. Some vibrations, single points and gases' shapes were redone after its first scores.", "On 69 measured crystals the enthalpy's mean error was 13% in rev-vdW-DF2, 13% in r²SCAN-D4, 19% in r²SCAN+rVV10 and 11% in PBE0-D4, with biases of +8%, +3%, +17% and +3%. Part of that is the measurements', as two of one compound differ by 13% on average, in the 39 that have several. In rev-vdW-DF2 the change between 92 like pairs was off by 14 kJ/mol (81% of its mean size), with the right sign in 40 of the 53 changes of 10 kJ/mol or more.", "On 29, the kelvins at which a measured pressure is reached were off by 8%, 12%, 8% and 12%, in that order of methods, and the pressures by a mean 1.0, 1.6, 1.0 and 1.7 powers of ten. For the 16 metal-organics, hypothetical packings included, log10 of the calculated pressure over the measured one averaged +1.2, +1.9, +0.1 and +2.4, and 9 M(acac)3's entropies of sublimation were 12 to 20% too high, which r²SCAN+rVV10's high enthalpies offset.", "Hypothetical packings were off by 24% in 25 enthalpies and 15% in 6 temperatures, in rev-vdW-DF2. The worst temperature, ZrBr4's, was off by -44%.", "A second DFT program, our DFT code, repeated 44 early crystals' static energies on the same structures. It differed by a mean 1.5% in r²SCAN+rVV10, but was always lower in rev-vdW-DF2: by 4 to 7% for compounds with carbon, and by up to 18% for halides.", "In small crystals, 680 eV (six tested) or finer grids (five) moved the static energies by 0.6% at most. Another 3 Å on the least vacuum and the mesh's least repeat (eleven) moved them by up to 0.3%, or 2% in SbI3. A larger cell for the vibrations moved six crystals' entropies by up to 1.6%, and their lowest optical modes by up to 7%, but in 39 whose first cell had forces of over 0.04 eV/Å it moved the entropy by up to 6%, and in 17 of those a low mode by 10 to 58%. ", "For a random 30 early molecules of over 35 atoms, a longer search of the gas's shapes, from another seed, gained at most 0.6 kJ/mol (0.3% of the static energy). "], "spin": {"net_unpaired_electrons": "0", "about": "No other spin of the crystal's own molecule was calculated."}, "sublimation": [{"change": "Bi(C10H21O)3, crystal → Bi(C10H21O)3, gas", "static_energy_kJ_per_mol": {"rev-vdW-DF2": 172.0, "r²SCAN-D4": 145.9, "r²SCAN+rVV10": 174.8, "PBE0-D4": 136.5, "range": "38.3 kJ/mol, 24% of their mean size"}, "enthalpy_at_298_K_kJ_per_mol_guessed_as_2RT_less": {"rev-vdW-DF2": 167.1, "r²SCAN-D4": 140.9, "r²SCAN+rVV10": 169.9, "PBE0-D4": 131.6, "range": "38.3 kJ/mol, 25% of their mean size"}}], "parts_of_the_first_static_energy_kJ_per_mol": {"parting_the_rigid_molecules_in_rev-vdW-DF2": 179.9, "their_relaxing_in_the_gas_in_rev-vdW-DF2": -7.9, "the_D4_term_of_r²SCAN-D4": 107.0, "the_D4_term_of_PBE0-D4": 163.6}, "in_rev-vdW-DF2": {"mean_bonds_Å": {"measured": {"Bi–O": 2.056}, "relaxed_crystal": {"Bi–O": 2.101}, "gas": {"Bi–O": 2.098}}, "crystal": {"density_g_per_cm3": 1.455, "short_contacts_between_molecules_Å": {"C···H": 2.66, "H···H": 2.15, "C···C": 3.57, "Bi···C": 3.81}, "space_group": "P2_1/c", "hall_symbol": "-P 2ybc", "cell_Å_and_degrees": [7.464, 11.217, 37.129, 90.0, 90.905, 90.0], "fractional_sites": "Bi 0.8789 0.8002 0.1265; O 0.6914 0.7836 0.0839; O 0.8162 0.9816 0.1301; O 0.6949 0.7530 0.1666; C 0.8625 0.5280 0.0775; C 0.8633 0.6574 0.0231; C 0.4165 0.4948 0.0892; C 0.3605 0.6943 0.1167; C 0.4032 0.6496 0.0100; C 0.5292 0.8531 0.0215; C 0.5837 0.1313 0.0860; C 0.6510 0.2044 0.1480; C 0.9835 0.1642 0.0498; C 0.1275 0.9799 0.0715; C 0.1877 0.0483 0.1525; C 0.1166 0.2569 0.1329; C 0.8274 0.9454 0.2206; C 0.9673 0.7768 0.2552; C 0.6550 0.5028 0.1950; C 0.9703 0.5699 0.1886; C 0.5284 0.7162 0.2615; C 0.4378 0.8561 0.2114; C 0.7425 0.5958 0.0505; C 0.5011 0.6160 0.0986; C 0.4680 0.7367 0.0393; C 0.7328 0.1767 0.1113; C 0.9583 0.0569 0.0750; C 0.0366 0.1346 0.1419; C 0.8784 0.8131 0.2192; C 0.7936 0.5948 0.2080; C 0.5380 0.7405 0.2209; C 0.6036 0.6820 0.0679; C 0.8940 0.0865 0.1140; C 0.7287 0.7277 0.2041; H 0.9438 0.4619 0.0630; H 0.7883 0.4798 0.0983; H 0.9601 0.5875 0.0913; H 0.7895 0.6862 0.9988; H 0.9701 0.5961 0.0145; H 0.9280 0.7369 0.0350; H 0.3701 0.4523 0.1142; H 0.5096 0.4323 0.0764; H 0.2976 0.5045 0.0715; H 0.3274 0.6568 0.1433; H 0.2357 0.6967 0.1004; H 0.4091 0.7859 0.1209; H 0.3574 0.5638 0.0208; H 0.5090 0.6313 0.9904; H 0.2895 0.6895 0.9950; H 0.4154 0.8920 0.0062; H 0.6385 0.8395 0.0023; H 0.5740 0.9184 0.0417; H 0.4675 0.1919 0.0869; H 0.5407 0.0419 0.0945; H 0.6238 0.1257 0.0576; H 0.5354 0.2646 0.1445; H 0.7458 0.2486 0.1666; H 0.6037 0.1220 0.1609; H 0.0084 0.1315 0.0223; H 0.8664 0.2234 0.0482; H 0.1004 0.2185 0.0578; H 0.1301 0.9405 0.0442; H 0.1387 0.9055 0.0908; H 0.2505 0.0330 0.0748; H 0.2546 0.0809 0.1773; H 0.2918 0.0401 0.1320; H 0.1372 0.9584 0.1587; H 0.1990 0.2888 0.1559; H 0.0138 0.3251 0.1273; H 0.2054 0.2525 0.1095; H 0.9508 0.9991 0.2232; H 0.7449 0.9652 0.2443; H 0.7560 0.9748 0.1961; H 0.8714 0.7765 0.2774; H 0.0731 0.8418 0.2621; H 0.0313 0.6885 0.2543; H 0.7148 0.4132 0.1953; H 0.6103 0.5217 0.1671; H 0.5360 0.4991 0.2120; H 0.9505 0.5720 0.1591; H 0.0182 0.4795 0.1951; H 0.0793 0.6321 0.1959; H 0.5965 0.6332 0.2696; H 0.3872 0.7081 0.2694; H 0.5867 0.7899 0.2774; H 0.2928 0.8420 0.2150; H 0.4594 0.8815 0.1832; H 0.4770 0.9312 0.2288; H 0.6633 0.5278 0.0359; H 0.6055 0.5998 0.1194; H 0.3495 0.7618 0.0550; H 0.7850 0.2610 0.1002; H 0.8459 0.0035 0.0638; H 0.9585 0.1457 0.1666; H 0.9864 0.8065 0.1989; H 0.8179 0.5786 0.2370; H 0.4602 0.6697 0.2072"}, "gas": {"Bi(C10H21O)3": {"search": "The learned potential OrbMol-v2 relaxed 40 shaken starts, with any groups turned, and no other isomer tried. DFT relaxed the shape that it has in the crystal's start, and the potential's lowest. They ended within 0.3 kJ/mol.", "ligand_atoms_at_bonding_distance": "Bi has 3 O", "dipole_D": 2.72, "structure_Å": "Bi -0.338 -0.637 -0.394; O 0.995 0.667 -1.374; O 0.947 -0.855 1.238; O -1.429 0.840 0.624; C -1.247 0.600 -3.602; C 1.053 -0.134 -4.198; C -0.632 3.864 -2.718; C 0.289 3.337 -0.450; C 2.398 2.999 -3.995; C 3.405 1.418 -2.329; C 3.248 0.791 1.734; C 2.358 -0.353 3.758; C 4.476 -1.911 0.165; C 2.397 -2.767 -0.873; C 0.763 -3.755 1.601; C 3.051 -3.718 2.621; C -1.731 -1.044 3.131; C -4.150 -1.125 2.521; C -3.867 2.412 -0.135; C -3.967 -0.020 -0.658; C -3.645 2.079 3.426; C -1.140 1.986 3.196; C 0.218 1.049 -3.689; C -0.198 2.735 -1.775; C 2.212 2.339 -2.618; C 3.015 -0.578 2.388; C 2.954 -1.703 0.085; C 1.843 -2.859 2.226; C -2.750 -0.709 2.036; C -3.857 1.005 0.480; C -2.480 1.915 2.443; C 0.793 1.683 -2.378; C 2.198 -1.544 1.450; C -2.627 0.732 1.421; H -1.588 0.266 -4.595; H -1.934 1.387 -3.262; H -1.374 -0.274 -2.936; H 2.066 0.161 -4.500; H 0.567 -0.591 -5.075; H 1.151 -0.909 -3.421; H -1.445 4.441 -2.247; H -1.003 3.504 -3.690; H 0.192 4.570 -2.906; H -0.564 3.779 0.090; H 1.026 4.141 -0.611; H 0.733 2.573 0.202; H 1.576 3.672 -4.269; H 2.507 2.253 -4.799; H 3.323 3.597 -3.984; H 4.341 1.980 -2.486; H 3.433 0.535 -2.985; H 3.389 1.065 -1.292; H 3.796 1.448 2.428; H 2.285 1.268 1.497; H 3.832 0.734 0.806; H 2.907 0.431 4.304; H 2.363 -1.251 4.394; H 1.318 -0.012 3.641; H 4.888 -1.924 -0.858; H 4.991 -1.108 0.710; H 4.743 -2.868 0.636; H 2.788 -2.584 -1.887; H 1.297 -2.777 -0.949; H 2.703 -3.783 -0.579; H 0.379 -4.442 2.372; H 1.138 -4.375 0.775; H -0.097 -3.170 1.241; H 2.736 -4.499 3.333; H 3.848 -3.134 3.103; H 3.485 -4.233 1.750; H -1.723 -2.134 3.299; H -2.008 -0.572 4.087; H -0.712 -0.739 2.862; H -4.497 -0.495 3.352; H -4.105 -2.161 2.895; H -4.913 -1.095 1.732; H -4.635 2.469 -0.924; H -2.894 2.645 -0.593; H -4.099 3.197 0.599; H -3.141 0.107 -1.376; H -4.901 0.140 -1.219; H -3.969 -1.064 -0.313; H -4.630 2.070 2.934; H -3.548 3.042 3.953; H -3.640 1.292 4.196; H -0.976 3.023 3.534; H -0.302 1.705 2.545; H -1.120 1.349 4.092; H 0.252 1.838 -4.459; H -1.098 2.148 -1.521; H 2.285 3.148 -1.871; H 3.998 -1.047 2.566; H 2.790 -0.729 -0.406; H 1.387 -2.489 3.158; H -2.523 -1.384 1.181; H -4.765 0.910 1.100; H -2.476 2.803 1.791"}}}, "run_times": ["r²SCAN single point on a molecule, to choose its spin, in VASP (97 atoms): 75 s on 32 vCPUs (AMD EPYC).", "rev-vdW-DF2 relaxation of a crystal and its cell in VASP (388 atoms): 4,287 s on 32 vCPUs (Intel Xeon).", "single points on a crystal, up to r²SCAN+rVV10, in VASP (388 atoms): 1,814 s on 32 vCPUs (AMD EPYC).", "single points on a crystal, up to PBE0, in VASP (388 atoms): 9,614 s on 32 vCPUs (Intel Xeon).", "rev-vdW-DF2 single point on a molecule in its crystal's shape, in VASP (97 atoms): 201 s on 32 vCPUs (AMD EPYC).", "a search of a molecule's shapes, with the learned potential OrbMol-v2 (97 atoms): 435 s on 8 vCPUs (AMD EPYC).", "rev-vdW-DF2 relaxation of a molecule in VASP, 2 runs (97 atoms): 632 to 1,095 s each on 32 vCPUs (AMD EPYC).", "single points on a molecule, up to r²SCAN+rVV10, in VASP (97 atoms): 626 s on 32 vCPUs (AMD EPYC).", "single points on a molecule, up to PBE0, in VASP (97 atoms): 1,519 s on 32 vCPUs (Intel Xeon)."]}